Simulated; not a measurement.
{"formula": "TlInSe2", "space_group": "I4/mcm", "property": "the gap, split-off energies, and Rashba and valley splittings of an insulator", "method": {"name": "a study of the band edges with spin–orbit coupling, starting from the crystal as relaxed in r²SCAN+rVV10", "program": "dft", "settings": {"functional": "r2SCAN"}, "run_in": "r²SCAN with spin–orbit coupling", "as_run": ["The DFT code calculated the crystal again in r²SCAN with spin–orbit coupling, self-consistently and with no atom moved."], "in_general": "The DFT code finds the band edges self-consistently with spin–orbit coupling, on the ground state's structure. A Rashba or other linear coefficient is half the slope at which the spins' branches part, from where time reversal joins them. In r²SCAN, split-off energies lie typically 5% under the measurements in Carrier and Wei (arXiv:cond-mat/0403409). One giant Rashba splitting matches Sakano's photoemission (arXiv:1205.3005). The gaps are too narrow. The DFT code gives the levels and spins. Our own scripts take their differences and slopes, and take the crystal field out of a split-off energy by Hopfield's model."}, "notes": ["The DFT code calculated the crystal again in r²SCAN with spin–orbit coupling, self-consistently and with no atom moved.", "The crystal has an inversion, which with time reversal keeps every level twofold, so no band's spins are split."], "values": {"band_gap_with_spin–orbit_coupling_in_r²SCAN_in_eV": 0.73, "split-off_energy_of_the_valence_edge_in_r²SCAN_in_eV": null, "spin_splitting_at_the_valence_edge_in_r²SCAN_in_meV": 0, "linear_coefficient_of_the_valence_edge's_spin_splitting_in_r²SCAN_in_eV_Å": 0, "share_of_Rashba's_pattern_in_the_valence_edge's_spins_in_r²SCAN_in_%": 0, "share_of_the_valence_edge's_spins_on_one_axis_in_r²SCAN_in_%": null, "overall_share_of_the_valence_edge's_spins_on_one_axis_in_r²SCAN_in_%": null, "split-off_energy_of_the_conduction_edge_in_r²SCAN_in_eV": null, "spin_splitting_at_the_conduction_edge_in_r²SCAN_in_meV": 0, "linear_coefficient_of_the_conduction_edge's_spin_splitting_in_r²SCAN_in_eV_Å": 0, "share_of_Rashba's_pattern_in_the_conduction_edge's_spins_in_r²SCAN_in_%": 0, "share_of_the_conduction_edge's_spins_on_one_axis_in_r²SCAN_in_%": null, "overall_share_of_the_conduction_edge's_spins_on_one_axis_in_r²SCAN_in_%": null, "valley_splitting_of_the_valence_edge_in_r²SCAN_in_meV": 0}, "structure": {"cell": {"a": 8.06, "c": 6.859}, "sites": [["Tl", "4a", 0, 0, 0.25], ["In", "4b", 0, 0.5, 0.25], ["Se", "8h", 0.1736, 0.6736, 0]], "relaxed_in": "r²SCAN+rVV10", "starting_structure": "a measured one from the Crystallography Open Database"}, "notes_on_the_results": {"notes": ["Band gap with the coupling: 0.73 eV, direct, at the zone-boundary point k = (1, 0, 0), against 0.95 eV without it. Here k is in the reciprocal axes of the conventional cell.", "Without the coupling, neither edge is a threefold level that lies clear of the other bands, so no split-off energy is given."]}, "run_times": {"this_calculation": ["r²SCAN single point, 2 runs (8 atoms): 8 s (45 k-points) and 11 s (192 k-points) on 4 vCPUs (Intel Xeon).", "r²SCAN single point with band energies, 2 runs (8 atoms, 5×5×5 k-mesh): 7 s (bands at 3 k-points) and 16 s (bands at 59 k-points) on 4 vCPUs (Intel Xeon).", "r²SCAN+SOC single point with band energies (8 atoms, 4×4×4 k-mesh, with a search for the band edges over many further k-points): 46 s on 16 vCPUs (AMD EPYC).", "Together these used 15 vCPU-minutes."]}}